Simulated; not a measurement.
{"formula": "SrMg2In2", "space_group": "P4/nmm", "property": "orbital make-up of the electronic states", "method": {"name": "r²SCAN, with Löwdin's projections of the states", "program": "our DFT code", "known_error": "In our tests on 61 crystals, our DFT code and VASP agreed within 0.05 eV on a centre and 1 point on a share nine times in ten, but another choice of orbitals often changes a share by 10 to 60% of itself, and typically moves a centre by 0.1 eV, or by 0.3 for an early metal's d and 0.7 for a metal's p."}, "notes": ["Our DFT code projects the states on free atoms' orbitals, made orthogonal by Löwdin's method, and our own script averages over energy, so counts and shares are approximate.", "A shell's centre is the mean energy of the middle 80% of its filled states, over all its element's atoms, and its marks are the means around their 10% and 90% points. Its count includes its share of the bonds, so a formally empty shell has one too.", "Energies are from the Fermi level, and states are counted down to −17 eV. A shell may have gaps between its marks, so its centre is a mean and needn't be a level. Weight in a distant band can pull a mark far out, and the centre too.", "Densities of states are of both spins, and are converged to about 5%, except beside narrow peaks and in dips. Those at the Fermi level are averaged over about 0.1 eV, so beside a steep edge they take in its tail.", "The rest of the states lies in shells that aren't named, such as most elements' outer s, or in no orbital, as between the atoms. Most metals' empty p shells aren't projected on, so their neighbours' counts and shares take in part of that weight.", "The empty d shell of Sr is projected on for the shares, and not for the counts.", "The d shell of Sr is wide enough to take in part of the neighbours' states, so its weight at the Fermi level can be too high.", "These states are calculated without spin–orbit coupling, which would split In 5p."], "caution": "The crystal's structure or ground state is in some doubt; see the notes after the results.", "structure": {"origin_choice": 2, "cell": {"a": 4.7, "c": 12.707}, "sites": [["Sr", "2c", 0.25, 0.25, 0.2497], ["Mg", "2a", 0.75, 0.25, 0], ["Mg", "2c", 0.25, 0.25, 0.6384], ["In", "2b", 0.75, 0.25, 0.5], ["In", "2c", 0.25, 0.25, 0.8602]], "relaxed_in": "r²SCAN", "starting_structure": "a calculated one from the Alexandria database"}, "values": {"filled_shells": {"In 5s": {"electrons_per_atom": 1.5, "centre_eV": -5.36, "lower_mark_eV": -7.2, "upper_mark_eV": -2.1}, "In 5p": {"electrons_per_atom": 3.2, "centre_eV": -1.67, "lower_mark_eV": -4.4, "upper_mark_eV": -0.3}}, "states_at_the_fermi_level_per_eV_per_atom": 0.53, "mean_states_per_eV_per_atom_in_ranges_from_the_fermi_level": {"−1.5 to 0 eV": 0.56, "−0.3 to 0 eV": 0.55, "0 to 0.3 eV": 0.45, "0 to 1.5 eV": 0.29}, "shares_at_the_fermi_level_percent": {"In 5p": 66, "Sr 4d": 21, "In 5s": 3, "the rest": 10}, "states_at_the_fermi_level_per_eV_per_atom_of_its_element": {"Sr 4d": 0.56, "In 5s": 0.045, "In 5p": 0.86}}, "ground_state": {"method": "r²SCAN", "program": "our DFT code", "energy_above_hull_meV_per_atom": 46, "magnetic_order": "none"}, "notes_on_the_results": {"notes": ["Within 1.5 eV of the Fermi level the density of states, per eV and atom and averaged over about 0.1 eV, is highest (0.64) at −0.80 eV. It stays above half of that from −2.38 to +0.42 eV, which reaches beyond those 1.5 eV. Within 1.5 eV of the Fermi level it is lowest (0.19) at +0.90 eV.", "The remaining notes are on the crystal's structure and ground state.", "The crystal lies 46 meV per atom above another structure of this formula, one from the Materials Project in space group I4/mmm."]}, "run_times": {"this_property": ["Our DFT code, r²SCAN single point with density of states, 2 runs (10 atoms, 192 k-points, 1,176-point k-mesh for the density of states): 15 to 16 s each on 16 vCPUs (AMD EPYC).", "Of these, the runs added for the analysis of the shells (methods run: r²SCAN) used 4.3 vCPU-minutes.", "Of these, the runs added for the analysis of the Fermi level (methods run: r²SCAN) used 4.0 vCPU-minutes.", "A calculation may also rest on runs that weren't added for it."]}}